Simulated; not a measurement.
{"formula": "Hf4NiIr", "space_group": "I422", "property": "Mössbauer parameters", "of": {"nucleus": "193Ir"}, "method": {"name": "r²SCAN", "program": "dft", "known_error": "These runs use the DFT code's usual PAW data, as the ground state did."}, "notes": ["The hyperfine field rests on the calculated magnetic order, leaves out its orbital and dipolar parts, which can be as large, and isn't given as a value. It has hardly been tested at this nucleus, and may be several times off.", "Spin–orbit coupling is left out, which can move the gradients at and beside Hf and Ir. In our tests it moved some heavy elements' by next to nothing, and Bi's in Bi₂Se₃ by over half.", "The gradients are those of the magnetic state, whose order, uneven filling of the orbitals or slight distortion can give a site a gradient or an asymmetry that the structure's symmetry forbids."], "caution": "The crystal's structure or ground state is in some doubt; see the notes after the results.", "structure": {"cell": {"a": 6.424, "c": 5.456}, "sites": [["Hf", "8j", 0.3313, 0.8313, 0.25], ["Ni", "2a", 0, 0, 0], ["Ir", "2b", 0, 0, 0.5]], "relaxed_in": "r²SCAN", "starting_structure": "a calculated one, made by putting other elements into a structure from the Materials Project or the Crystallography Open Database and relaxing it with the learned potential PET-OMat"}, "values": {"sites": {"Ir": {"isomer_shift_mm_per_s": 2.68, "quadrupole_splitting_mm_per_s": -1.82, "Vzz_1e21_V_per_m2": -11.8, "asymmetry": 0, "Vzz_axis": "along c (towards a neighbouring Ni)", "contact_hyperfine_field_T": null}}}, "ground_state": {"method": "r²SCAN", "program": "dft", "energy_above_hull_meV_per_atom": 44, "magnetic_order": "ferromagnetic", "kind_of_order_is_decided_in_this_method": false}, "notes_on_the_results": {"notes": ["The parameters are for atoms at rest. Velocities are for the γ ray of 73 keV. The splitting has the sign of eQVzz, for the ground level's tabulated quadrupole moment Q of +751 mb (Stone, IAEA, INDC(NDS)-0833, 2021).", "At Ir the calculation gives a contact hyperfine field of +0.3 T, counted as positive along the crystal's net spin moment.", "By Löwdin's projections in the DFT code, Ir's d orbitals hold 7.98 electrons, and dxy + dx²−y² − (dxz + dyz)/2 − dz² is +0.03, with z along the axis of Vzz. These counts move charge from anions to cations, so they compare only between sites with like neighbours, and to about 0.03 electron. A positive imbalance makes Vzz more positive, but uneven p orbitals, which aren't counted, often outweigh it.", "The isomer shift is against Ir metal, from the density at the nucleus by a straight line that is fitted to the measured shifts of 7 sites. So few sites make the known error itself unsure, and five of them are complex ions, which we calculated in salts of our own choice.", "The remaining notes are on the crystal's structure and ground state.", "The magnetic order is undecided, since the lowest states are too close to rank with confidence. DFT often gives a metal weak moments that the real one lacks, so this one's may not be real.", "We don't give the band gap with spin–orbit coupling, which is in doubt."]}, "run_times": {"this_property": ["r²SCAN single point with electric field gradients (6 atoms, 16×16×16 k-mesh, spin-polarised): 2.7 min on 16 vCPUs (Intel Xeon).", "r²SCAN single point with electric field gradients on a coarser k-mesh as a check (6 atoms, 12×12×12 k-mesh, spin-polarised): 3.5 min on 4 vCPUs (Intel Xeon).", "r²SCAN single point (6 atoms, 768 k-points, spin-polarised): 3.8 min on 4 vCPUs (AMD EPYC).", "Together these used 72 vCPU-minutes."]}}